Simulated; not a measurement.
{"material": "amorphous Ga₀.₈Zr₀.₂O₁.₆ on 4H-SiC", "family": "amorphous insulators on GaN and silicon carbide", "design": {"channel": "4H-SiC", "host": "Ga", "guest": "Zr", "share": 0.2, "nitrogen": 0}, "what": "one cell of amorphous Ga₀.₈Zr₀.₂O₁.₆", "formula": "Ga36Zr9O72", "method": "Quenched from the melt with the learned potential PET-MAD, which also gave the vibrations, and relaxed with its cell in r²SCAN (our DFT code). The gap with vibrations is from one snapshot, so its difference from the gap at rest is noisy. A gap is at Γ. It passes over one filled level for every 20 anions, and up to as many empty ones that are spread over fewer than ten atoms. The optical permittivity is from r²SCAN in VASP.", "check_against_measurements": {"summary": "Barriers for holes were compared with 18 photoemission values from three groups, mostly of simple oxides on GaN. A change of insulator within one group's values was 0.63 eV off, against 1.03 eV for predicting no change, but among the metal oxides alone it was hardly better than predicting no change. Barriers for electrons failed the same check (1.6 eV off, no better than no change), and oxynitrides, the interface's own dipole and the other properties are unchecked.", "properties": {"barrier for holes": {"bar": "missed, with an error in a change of 0.63 eV, where 0.5 was allowed and predicting no change gives 1.03", "least_change_taken_as_resolved": "0.65 eV"}}, "failed": {"barrier for electrons": "an error in a change of 1.63 eV, against a bar of 0.50 and 1.60 for predicting no change"}}, "known_limit": "Against 12 measured cases on GaN and SiC, ten of this method's conduction edges were within about 0.8 eV, as often high as low. MgO's was about 3 eV too low, and that of an oxide of Al and Ti 1.5 eV too high. So a change in the barrier for electrons between insulators was no better than predicting none.", "caveats": ["By our own rule, a cell is partly crystallised if its cations' strongest Bragg peak is over half a perfect crystal's. Glassy ones have 0.15 to 0.4 of it, and some lie between.", "The hybrid's gaps of these glasses can miss those of real films by about 2 eV either way. Silica's is 9.9 eV against a measured 8.9 (Afanas'ev and Stesmans, 2000), and MgO's barriers on GaN are 2.3 eV for holes and 0.1 for electrons, against a measured 1.2 and 2.8 (Supardan and colleagues, 2019)."], "quench_ps": 13.8, "partly_crystallised": false, "density_g_cm3": 4.867, "optical_permittivity_zz": 3.564, "gap_ev": {"r2scan": 3.149, "hse06": 4.268, "dielectric_dependent_pbe0": 5.314, "dielectric_dependent_pbe0_with_vibrations": 4.987}, "cations": {"Ga": {"anions_around": 4.5, "median_bond_angstrom": 1.884}, "Zr": {"anions_around": 6.333, "median_bond_angstrom": 2.137}}, "largest_force_left_ev_angstrom": 0.041, "structure_from_learned_potential": {"lattice_angstrom": [[11.526, 0.0, 0.0], [0.0, 11.526, 0.0], [0.0, 0.0, 11.526]], "sites_fractional": [["O", 0.7196, 0.111, 0.1211], ["Ga", 0.1864, 0.6463, 0.7527], ["O", 0.3502, 0.733, 0.5421], ["O", 0.6918, 0.6223, 0.0755], ["Ga", 0.2659, 0.9071, 0.0269], ["O", 0.2767, 0.539, 0.0891], ["Ga", 0.2898, 0.6124, 0.4515], ["O", 0.0847, 0.6279, 0.1687], ["O", 0.1069, 0.1603, 0.9055], ["Ga", 0.0282, 0.2749, 0.9833], ["O", 0.0251, 0.9934, 0.7166], ["O", 0.1601, 0.6062, 0.5883], ["O", 0.1409, 0.9345, 0.2564], ["O", 0.9619, 0.8608, 0.508], ["O", 0.3097, 0.0333, 0.1137], ["O", 0.6573, 0.177, 0.6288], ["O", 0.7562, 0.6061, 0.5459], ["O", 0.8823, 0.2178, 0.9749], ["Ga", 0.3477, 0.3798, 0.6227], ["Ga", 0.6663, 0.315, 0.516], ["O", 0.2408, 0.0709, 0.7458], ["O", 0.3036, 0.1187, 0.3156], ["O", 0.2037, 0.9424, 0.5284], ["O", 0.6274, 0.9793, 0.7896], ["O", 0.2335, 0.3585, 0.735], ["Ga", 0.5787, 0.8558, 0.3316], ["Zr", 0.5986, 0.4778, 0.9876], ["O", 0.1802, 0.7245, 0.3812], ["Ga", 0.0123, 0.3013, 0.2421], ["Ga", 0.3599, 0.4003, 0.0795], ["O", 0.3538, 0.3196, 0.2219], ["Ga", 0.6947, 0.5329, 0.6888], ["O", 0.2148, 0.6528, 0.9207], ["Ga", 0.906, 0.982, 0.6104], ["Ga", 0.3269, 0.169, 0.462], ["O", 0.9864, 0.5773, 0.445], ["O", 0.4898, 0.4888, 0.1553], ["Ga", 0.6203, 0.7603, 0.06], ["O", 0.0411, 0.3869, 0.1096], ["Zr", 0.579, 0.2364, 0.7773], ["O", 0.3707, 0.8853, 0.9105], ["O", 0.9655, 0.9947, 0.0658], ["O", 0.8202, 0.3681, 0.5001], ["Ga", 0.9847, 0.6188, 0.291], ["O", 0.7343, 0.7832, 0.385], ["Ga", 0.269, 0.189, 0.1655], ["O", 0.8916, 0.0091, 0.304], ["Ga", 0.8136, 0.5372, 0.1227], ["O", 0.7576, 0.93, 0.5862], ["Ga", 0.4479, 0.6429, 0.637], ["Ga", 0.0227, 0.0197, 0.8914], ["O", 0.2842, 0.2686, 0.0149], ["O", 0.1947, 0.1934, 0.5406], ["O", 0.2333, 0.4711, 0.4048], ["O", 0.0599, 0.4025, 0.893], ["Ga", 0.367, 0.6012, 0.9164], ["Ga", 0.7618, 0.1119, 0.285], ["O", 0.6714, 0.565, 0.8547], ["O", 0.4513, 0.0709, 0.5145], ["O", 0.352, 0.6195, 0.7591], ["O", 0.7076, 0.8779, 0.0024], ["O", 0.1711, 0.7998, 0.7068], ["Ga", 0.0234, 0.033, 0.2077], ["Zr", 0.1185, 0.785, 0.5371], ["O", 0.1461, 0.9149, 0.9207], ["O", 0.0304, 0.3836, 0.6115], ["O", 0.7309, 0.4048, 0.0954], ["Zr", 0.0942, 0.547, 0.001], ["O", 0.8643, 0.2391, 0.2329], ["O", 0.5615, 0.8604, 0.5015], ["Ga", 0.9515, 0.2746, 0.515], ["Ga", 0.0014, 0.4537, 0.7507], ["Ga", 0.6912, 0.7611, 0.5467], ["O", 0.0434, 0.5983, 0.8087], ["O", 0.7087, 0.1777, 0.4226], ["O", 0.5424, 0.7758, 0.1981], ["O", 0.8572, 0.9999, 0.8742], ["O", 0.4276, 0.451, 0.9329], ["O", 0.4069, 0.5129, 0.5509], ["Ga", 0.1311, 0.0763, 0.6193], ["Ga", 0.2514, 0.9119, 0.7885], ["Ga", 0.7861, 0.259, 0.0888], ["Zr", 0.437, 0.4235, 0.3511], ["O", 0.2741, 0.7891, 0.1404], ["O", 0.1027, 0.1743, 0.1917], ["O", 0.3999, 0.9089, 0.7002], ["Zr", 0.6297, 0.0455, 0.5144], ["O", 0.8151, 0.7566, 0.7886], ["O", 0.6469, 0.9989, 0.3349], ["O", 0.0323, 0.3413, 0.3919], ["O", 0.9629, 0.122, 0.5484], ["O", 0.4831, 0.6762, 0.0029], ["O", 0.4502, 0.1289, 0.8603], ["O", 0.9123, 0.5852, 0.0028], ["Ga", 0.8326, 0.5157, 0.4431], ["Ga", 0.8104, 0.0157, 0.0286], ["Ga", 0.477, 0.9747, 0.828], ["Ga", 0.8356, 0.6183, 0.8604], ["O", 0.4075, 0.6047, 0.3352], ["O", 0.6296, 0.3195, 0.9157], ["O", 0.6266, 0.3926, 0.6582], ["O", 0.5973, 0.6796, 0.66], ["O", 0.4279, 0.2854, 0.7227], ["O", 0.8476, 0.4974, 0.7519], ["O", 0.5959, 0.3987, 0.3965], ["Ga", 0.3022, 0.9695, 0.2632], ["Ga", 0.1343, 0.7749, 0.231], ["O", 0.9664, 0.7766, 0.2727], ["O", 0.4048, 0.886, 0.3455], ["Ga", 0.7453, 0.886, 0.8372], ["Zr", 0.285, 0.2219, 0.834], ["Ga", 0.1012, 0.4663, 0.4906], ["Ga", 0.8723, 0.8614, 0.3679], ["Zr", 0.4016, 0.6518, 0.1692], ["Zr", 0.3819, 0.9055, 0.5285], ["O", 0.8507, 0.5337, 0.2761], ["O", 0.3957, 0.3075, 0.4816]]}, "structure_after_r2scan": {"lattice_angstrom": [[11.584, -0.156, 0.001], [-0.156, 11.53, 0.098], [0.001, 0.098, 11.454]], "sites_fractional": [["O", 0.7186, 0.1132, 0.121], ["Ga", 0.1854, 0.6442, 0.7548], ["O", 0.3521, 0.7298, 0.5427], ["O", 0.6913, 0.6293, 0.0814], ["Ga", 0.2657, 0.9068, 0.0244], ["O", 0.2785, 0.5392, 0.0898], ["Ga", 0.2893, 0.6116, 0.4518], ["O", 0.0869, 0.6238, 0.1725], ["O", 0.1053, 0.1569, 0.9053], ["Ga", 0.0286, 0.2688, 0.9838], ["O", 0.0277, 0.9866, 0.7127], ["O", 0.1575, 0.6017, 0.5931], ["O", 0.1418, 0.9322, 0.2505], ["O", 0.9607, 0.8568, 0.5062], ["O", 0.3083, 0.0354, 0.108], ["O", 0.6436, 0.1806, 0.631], ["O", 0.7614, 0.614, 0.5499], ["O", 0.8786, 0.2135, 0.9819], ["Ga", 0.3422, 0.3769, 0.6215], ["Ga", 0.6653, 0.3136, 0.5179], ["O", 0.2414, 0.0696, 0.7438], ["O", 0.3071, 0.1155, 0.3116], ["O", 0.2024, 0.9363, 0.5241], ["O", 0.6262, 0.9563, 0.7755], ["O", 0.2239, 0.3401, 0.7268], ["Ga", 0.5782, 0.8589, 0.3308], ["Zr", 0.6017, 0.4855, 0.9905], ["O", 0.1804, 0.7229, 0.3831], ["Ga", 0.0131, 0.2976, 0.2437], ["Ga", 0.3608, 0.4026, 0.0819], ["O", 0.3514, 0.3216, 0.2256], ["Ga", 0.6965, 0.5394, 0.6922], ["O", 0.2144, 0.6496, 0.9205], ["Ga", 0.9073, 0.9772, 0.6075], ["Ga", 0.3296, 0.1651, 0.4586], ["O", 0.9872, 0.577, 0.4503], ["O", 0.4899, 0.493, 0.1615], ["Ga", 0.6232, 0.7667, 0.0588], ["O", 0.0441, 0.3827, 0.1089], ["Zr", 0.5762, 0.2544, 0.7786], ["O", 0.37, 0.8877, 0.9082], ["O", 0.9655, 0.9944, 0.0599], ["O", 0.8174, 0.3714, 0.5055], ["Ga", 0.9865, 0.6161, 0.2946], ["O", 0.7309, 0.7859, 0.3821], ["Ga", 0.2685, 0.1891, 0.1653], ["O", 0.8921, 0.0065, 0.2993], ["Ga", 0.8121, 0.546, 0.1274], ["O", 0.7584, 0.9268, 0.5837], ["Ga", 0.4475, 0.6405, 0.6374], ["Ga", 0.0243, 0.0131, 0.8872], ["O", 0.2858, 0.2694, 0.0147], ["O", 0.1935, 0.1854, 0.5285], ["O", 0.2299, 0.47, 0.409], ["O", 0.0583, 0.3998, 0.8935], ["Ga", 0.3673, 0.6038, 0.9184], ["Ga", 0.7641, 0.1108, 0.2866], ["O", 0.679, 0.5707, 0.8575], ["O", 0.4524, 0.0689, 0.5095], ["O", 0.3506, 0.6162, 0.7598], ["O", 0.7111, 0.8855, 0.0005], ["O", 0.1705, 0.7964, 0.7057], ["Ga", 0.0245, 0.0282, 0.2032], ["Zr", 0.1133, 0.7792, 0.5372], ["O", 0.1459, 0.9113, 0.9183], ["O", 0.0248, 0.3785, 0.6146], ["O", 0.7307, 0.4112, 0.1002], ["Zr", 0.0927, 0.5428, 0.0056], ["O", 0.862, 0.2425, 0.234], ["O", 0.5596, 0.8601, 0.501], ["Ga", 0.9425, 0.2727, 0.5154], ["Ga", 0.9975, 0.4501, 0.752], ["Ga", 0.6904, 0.7651, 0.5465], ["O", 0.0382, 0.5973, 0.8126], ["O", 0.7185, 0.1756, 0.4297], ["O", 0.5433, 0.7803, 0.1966], ["O", 0.8584, 0.0065, 0.8645], ["O", 0.4318, 0.4572, 0.938], ["O", 0.4051, 0.5114, 0.5509], ["Ga", 0.1339, 0.071, 0.6159], ["Ga", 0.2525, 0.9099, 0.7858], ["Ga", 0.7799, 0.2657, 0.0907], ["Zr", 0.438, 0.4258, 0.3534], ["O", 0.276, 0.7886, 0.1404], ["O", 0.1017, 0.1729, 0.1919], ["O", 0.3967, 0.9103, 0.6955], ["Zr", 0.6304, 0.0444, 0.5194], ["O", 0.8277, 0.7617, 0.7894], ["O", 0.6439, 0.0043, 0.3372], ["O", 0.0272, 0.3412, 0.3932], ["O", 0.9567, 0.1213, 0.549], ["O", 0.4858, 0.6807, 0.0019], ["O", 0.4562, 0.1281, 0.8484], ["O", 0.9151, 0.5858, 0.0073], ["Ga", 0.8309, 0.5199, 0.449], ["Ga", 0.8163, 0.0365, 0.0194], ["Ga", 0.4807, 0.9737, 0.8208], ["Ga", 0.8525, 0.6213, 0.8565], ["O", 0.4077, 0.6061, 0.3367], ["O", 0.6313, 0.3247, 0.924], ["O", 0.6288, 0.3981, 0.6593], ["O", 0.5968, 0.6782, 0.6594], ["O", 0.4251, 0.3108, 0.7413], ["O", 0.8475, 0.4966, 0.7522], ["O", 0.5951, 0.3968, 0.3985], ["Ga", 0.3035, 0.968, 0.2577], ["Ga", 0.1361, 0.7726, 0.2306], ["O", 0.9677, 0.773, 0.2724], ["O", 0.4041, 0.8847, 0.3409], ["Ga", 0.7493, 0.8843, 0.8378], ["Zr", 0.2841, 0.2182, 0.8343], ["Ga", 0.0981, 0.4632, 0.4942], ["Ga", 0.8732, 0.8576, 0.3642], ["Zr", 0.4045, 0.6544, 0.1698], ["Zr", 0.3794, 0.9028, 0.5232], ["O", 0.8476, 0.5372, 0.2818], ["O", 0.3947, 0.3055, 0.4848]]}, "run_times": ["r²SCAN and HSE06 on the channel's crystal in our DFT code (8 atoms): 8 s on 16 vCPUs (Intel Xeon).", "melt, quench and vibrations of the glass with PET-MAD, 6 runs (117 atoms): 2,547 to 2,969 s each on 4 vCPUs (AMD EPYC).", "r²SCAN relaxation of the glass in our DFT code, 6 runs (117 atoms): 190 to 483 s each on 16 vCPUs (AMD EPYC, Intel Xeon).", "levels of the glass in our DFT code, once with HSE06 and twice with dielectric-dependent PBE0, 6 runs (117 atoms): 322 to 690 s each on 16 vCPUs (AMD EPYC, Intel Xeon).", "melt and quench of the insulator on the channel with PET-MAD, 10 runs (284 atoms): 538 to 1,814 s each on 16 vCPUs (AMD EPYC, Intel Xeon).", "r²SCAN relaxation of the stack in our DFT code, 10 runs (380 atoms): 202 to 632 s each on 16 vCPUs (Intel Xeon)."]}